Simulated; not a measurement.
{"formula": "Cu2Cr3TaS8", "space_group": "Pmma", "property": "magnetic ground state among collinear orders", "method": {"name": "r²SCAN", "program": "dft", "known_error": "On metals of V to Ni other than oxides and halides in our tests, it told rightly whether a magnet has a net moment or is an antiferromagnet in 82 of 96, made strong magnets' net moments 14% too large on average, and gave moments to 13 of 22 that have no magnetic order. Its competing phases and elements may have used any of our builds. Put on one zero, their energies agreed within 0.13 meV per atom in nine of ten, but about one magnetic run in fifty ended in another state."}, "notes": ["The moments are spins alone, and a site's is that within a sphere whose radius is about 0.4 of its atom's shortest bond.", "A label such as Cu2 counts that element's sites, in the structure's order.", "The values with spin–orbit coupling rest on a further run, with no atom moved and the spins started along c. All the others leave it out.", "Plain r²SCAN's moments in the antiferromagnetic metals that we tested were about right where the measured ones are large, but 1 to 2 μB too high where those are about 2 μB or less. Plain r²SCAN also gives moments, small or large, to many metals that have no magnetic order.", "Without a U, r²SCAN can turn an insulating sulfide or selenide with moments into a metal, as r²SCAN did GaV₄S₈ in our tests, though most such metals had no gap in HSE06 either."], "caution": "Some of these results are doubtful; see the notes after them.", "values": {"magnetic_order": "antiferromagnetic", "kind_of_order_is_decided_in_this_method": true, "net_moment_μB_per_formula_unit": 0.0, "site_moments_μB": {"Cu2": [0.04, -0.04], "Cu1": [0.03, -0.03], "Cr1": [2.75, -2.75], "Cr2": [2.73, -2.73], "S2": [0.03, -0.03], "S3": [0.08, -0.08], "S1": [0.08, -0.08]}, "with_spin_orbit": {"sizes_of_spin_moments_μB": {"Cr": 2.74}}, "without_it_on_the_same_k_points": {"sizes_of_spin_moments_μB": {"Cr": 2.74}}, "list_of_orders": [{"order": "the ground state's order (spins opposed in none of the Cr1–Cr1 pairs at 3.49 Å, none of the Cr1–Cr2 pairs at 3.50 Å, none of the Cr2–Cr2 pairs at 3.57 Å, none at 6.05 Å and all at 6.07 Å)", "energy_meV_per_magnetic_atom": -3.8}, {"order": "spins opposed in none of the Cr1–Cr1 pairs at 3.49 Å, none of the Cr1–Cr2 pairs at 3.50 Å, all of the Cr2–Cr2 pairs at 3.57 Å, none at 6.05 Å and all at 6.07 Å", "energy_meV_per_magnetic_atom": -1.6}, {"order": "spins opposed in none of the Cr1–Cr1 pairs at 3.49 Å, none of the Cr1–Cr2 pairs at 3.50 Å, all of the Cr2–Cr2 pairs at 3.57 Å, none at 6.05 Å and none at 6.07 Å", "energy_meV_per_magnetic_atom": -1.5}, {"order": "parallel spins", "energy_meV_per_magnetic_atom": 0}, {"order": "spins opposed in all of the Cr1–Cr1 pairs at 3.49 Å, half of the Cr1–Cr2 pairs at 3.50 Å, none of the Cr2–Cr2 pairs at 3.57 Å, all at 6.05 Å and all at 6.07 Å", "energy_meV_per_magnetic_atom": 10.9}]}, "structure": {"cell": {"a": 6.975, "b": 7.099, "c": 9.898}, "sites": [["Cu", "2e", 0.25, 0, 0.3621], ["Cu", "2f", 0.25, 0.5, 0.1125], ["Cr", "2a", 0, 0, 0], ["Cr", "4k", 0.25, 0.2487, 0.7502], ["Ta", "2d", 0, 0.5, 0.5], ["S", "4i", 0.0203, 0, 0.7582], ["S", "4j", 0.0106, 0.5, 0.7462], ["S", "4k", 0.25, 0.2326, 0.9898], ["S", "4k", 0.25, 0.2543, 0.5013]], "relaxed_in": "r²SCAN", "starting_structure": "a calculated one from the Materials Project"}, "ground_state": {"method": "r²SCAN", "program": "dft", "energy_above_hull_meV_per_atom": 14}, "notes_on_the_results": {"notes": ["By their coarse meshes of k-points, the list's energies can be several meV off.", "The crystal's relaxation began in space group P222_1 with 28 atoms in the primitive cell, and ended within 0.03 Å of the higher symmetry of space group Pmma.", "The crystal lies 14 meV per atom above another structure of this formula, one from the Materials Project in space group Pmna.", "Spins are parallel out to 3.57 Å, and opposed in half of the Cr2–Cr2 pairs at 6.05 Å and in none of the Cr1–Cr2 pairs at 6.13 Å. The spins form (001) layers 2.5 to 5.0 Å apart, three up and three down.", "This is the lowest state found from 29 collinear starts. The list's distances and energies, per Cr, are from rougher runs with fewer k-points, on the structure relaxed from parallel spins. With the two compared states relaxed and with the full k-points, this state lies 4.0 meV per Cr below parallel spins. The list leaves out further states, from +6.8 up."]}}